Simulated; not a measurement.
{"formula": "HfRe2", "space_group": "P6_3/mmc", "property": "plasma frequency and Fermi velocity", "method": {"name": "r²SCAN", "program": "The DFT code and BoltzTraP2 26.3.1", "known_error": "In our tests on 28 metals, its plasma frequencies missed the measured ones by 13% in the median and were mostly too high, most of all in the magnets Fe and FeSn, at 1.7 and 2.6 times the measured."}, "notes": ["BoltzTraP2 interpolated the bands from 520 irreducible k-points. The sums over the Fermi surface are at 300 K, without spin–orbit coupling. The plasma frequency is Drude's, unscreened. All electrons are taken to have one mean free path λ, which isn't calculated. Correlations that make electrons heavier are left out."], "structure": {"cell": {"a": 5.248, "c": 8.604}, "sites": [["Hf", "4f", "1/3", "2/3", 0.0615], ["Re", "2a", 0, 0, 0], ["Re", "6h", 0.828, 0.656, 0.25]], "relaxed_in": "r²SCAN", "starting_structure": "a calculated one from the Materials Project"}, "values": {"plasma_frequency_eV": 4.21, "rms_fermi_velocity_1e5_m_per_s": 4.25, "resistivity_times_mean_free_path_1e-16_ohm_m2": 12.3, "lowest_plasma_frequency_eV": 4.11, "highest_plasma_frequency_eV": 4.4, "resistivity_times_mean_free_path_along_best_axis_1e-16_ohm_m2": 11.5, "resistivity_times_mean_free_path_along_worst_axis_1e-16_ohm_m2": 12.8}, "ground_state": {"method": "r²SCAN", "program": "dft", "energy_above_hull_meV_per_atom": 0, "magnetic_order": "none"}, "notes_on_the_results": {"notes": ["The plasma frequency is 4.11 eV in the ab plane and 4.40 along c, with a root mean square of 4.21. On their own k-mesh, these sums have 0.64 states per eV and atom at the Fermi level.", "The resistivity times λ is 12.8 × 10⁻¹⁶ Ω m² in the ab plane and 11.5 along c, with a harmonic mean of 12.3."]}, "run_times": {"this_property": ["r²SCAN single point with band energies (12 atoms, 320 k-points, bands at 48 k-points): 25 s on 4 vCPUs (AMD EPYC).", "r²SCAN single point with band energies, 6 runs (12 atoms, 320 k-points): from 13 s (bands at 105 k-points) to 33 s (bands at 320 k-points) on 16 vCPUs (AMD EPYC), summing to 2.4 min.", "BoltzTraP2, band interpolation and Boltzmann transport, 4 runs (12 atoms, 10 bands): from 5 s (48 irreducible k-points) to 7 s (520 irreducible k-points) on 4 vCPUs (AMD EPYC), summing to 23 s.", "Together these used 41 vCPU-minutes."]}}